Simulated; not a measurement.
{"formula": "TiIrPtGa", "space_group": "I-4m2", "property": "relaxed structure and formation energy", "method": {"name": "r²SCAN", "program": "our DFT code", "known_error": "On alloys and other crystals with few anions or none in our tests, it missed measured formation enthalpies by 0.05 eV per atom and volumes by 1.5% on average. Its competing phases and elements may have used any of our builds. Put on one zero, their energies agreed within 0.13 meV per atom in nine of ten, but about one magnetic run in fifty ended in another state."}, "notes": ["A learned potential took the relaxation's first steps, and DFT finished it. No distortion of lower symmetry was looked for, except any that an order of spins or orbitals brings, so the crystal may be unstable against one.", "The values with spin–orbit coupling rest on a further run, with no atom moved. All the others leave it out. In our tests on six compounds, our DFT code and VASP differed by 0.01 eV per atom on average in the coupling's effect on the formation energy.", "The hull is built from a list of measured and predicted phases of these elements, in the same method. Most of those were relaxed by a learned potential and then loosely by DFT, which in a few left the potential's cell as it was.", "In our tests the cohesive energies of 22 transition metals missed by 0.4 eV per atom on average, and a compound carries its elements' errors in proportion.", "The states at the Fermi level are averaged over about 0.1 eV.", "The formation energy is relative to ω-Ti (lower in r²SCAN than its usual form), fcc Ir, fcc Pt and α-Ga.", "Our list of phases has no other structure of this formula, so none was compared."], "structure": {"cell": {"a": 3.978, "c": 7.369}, "sites": [["Ti", "2a", 0, 0, 0], ["Ir", "2c", 0, 0.5, 0.25], ["Pt", "2d", 0, 0.5, 0.75], ["Ga", "2b", 0, 0, 0.5]], "relaxed_in": "r²SCAN", "before_relaxation": {"source": "a calculated one from the Alexandria database", "space_group": "I-4m2", "cell": {"a": 4.005, "c": 7.438}, "sites": [["Ti", "2a", 0, 0, 0], ["Ir", "2c", 0, 0.5, 0.25], ["Pt", "2d", 0, 0.5, 0.75], ["Ga", "2b", 0, 0, 0.5]]}}, "values": {"formation_energy_eV_per_atom": -0.894, "energy_above_hull_meV_per_atom": 0, "cohesive_energy_eV_per_atom": 5.98, "band_gap_eV": 0.0, "states_at_fermi_level_per_eV_per_atom": 0.11, "unenhanced_sommerfeld_coefficient_mJ_per_K2_per_mol_of_atoms": 0.26, "density_g_per_cm3": 14.38, "volume_Å3_per_atom": 14.58, "magnetic_order": "none", "formation_energy_with_spin_orbit_eV_per_atom": -0.875, "band_gap_with_spin_orbit_eV": 0.0, "states_at_fermi_level_with_spin_orbit_per_eV_per_atom": 0.11, "dimensions_of_bonding": 3, "is_polar": false, "nearest_neighbours_Å": {"Ir–Ga": 2.71, "Ti–Ir": 2.71, "Ti–Pt": 2.71}, "neighbours": {"Ti": "4 Ir at 2.71 Å, 4 Pt at 2.71 Å and 4 Ga at 2.81 Å [cuboctahedron]", "Ir": "4 Ti at 2.71 Å, 4 Ga at 2.71 Å and 4 Pt at 2.81 Å [cuboctahedron]", "Pt": "4 Ti at 2.71 Å, 4 Ga at 2.71 Å and 4 Ir at 2.81 Å [cuboctahedron]", "Ga": "4 Ir at 2.71 Å, 4 Pt at 2.71 Å and 4 Ti at 2.81 Å [cuboctahedron]"}, "shortest_distances_of_other_pairs_Å": {"Ti–Ti": 3.98, "Ir–Ir": 3.98, "Pt–Pt": 3.98, "Ga–Ga": 3.98}, "lowest_mixture_of_other_formulas": [{"formula": "Ir2TiGa", "space_group": "I4/mmm", "share_of_atoms": 0.5, "formation_energy_eV_per_atom": -0.874, "structure_is_from": "OQMD"}, {"formula": "Pt2TiGa", "space_group": "P6_3/mmc", "share_of_atoms": 0.5, "formation_energy_eV_per_atom": -0.897, "structure_is_from": "Alexandria"}], "energy_above_that_mixture_meV_per_atom": -9}, "notes_on_the_results": {"notes": ["No lower state came from starting with parallel spins.", "It has no gap, as the valence and conduction bands overlap, by at least 0.67 eV.", "With spin–orbit coupling it has no gap, as the valence and conduction bands overlap by at least 0.70 eV. Without it there is none, as they overlap by at least 0.67 eV. The two overlaps come from different k-points, so a change in them needn't all be the coupling's."]}, "run_times": {"relaxation_and_ground_state": ["The learned potential PET-MAD, first guess at the structure, which DFT may not use (4 atoms): 19 s on 4 vCPUs (AMD EPYC).", "Our DFT code, r²SCAN single point, 4 runs (4 atoms): from 5 s (600 k-points, light settings) to 10 s (600 k-points, spin-polarised, light settings) on 4 vCPUs (AMD EPYC), summing to 31 s.", "Our DFT code, r²SCAN relaxation (4 atoms, 9×9×9 k-mesh, 5 steps): 9 s on 4 vCPUs (AMD EPYC).", "Our DFT code, r²SCAN relaxation (4 atoms, 3,456 k-points, 5 steps): 13 s on 16 vCPUs (AMD EPYC).", "Our DFT code, r²SCAN single point with band energies, 3 runs (4 atoms, 800 k-points): from 8 s (bands at 26 k-points) to 17 s (bands at 301 k-points) on 4 vCPUs (AMD EPYC), summing to 34 s.", "Our DFT code, r²SCAN single point with band energies (4 atoms, 800 k-points, bands at 1,196 k-points): 11 s on 16 vCPUs (AMD EPYC).", "Our DFT code, r²SCAN single point with density of states (4 atoms, 15×15×15 k-mesh): 27 s on 4 vCPUs (AMD EPYC).", "Our DFT code, r²SCAN+SOC single point with density of states (4 atoms, 15×15×15 k-mesh): 20 s on 16 vCPUs (AMD EPYC).", "Our DFT code, r²SCAN+SOC single point with band energies (4 atoms, 15×15×15 k-mesh, bands at 10 k-points): 18 s on 16 vCPUs (AMD EPYC).", "Together these used 25 vCPU-minutes."]}}